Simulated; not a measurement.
{"formula": "La2ZrS5", "space_group": "Pnma", "property": "Bader charges", "method": {"name": "r²SCAN, with Bader's analysis of the density", "program": "our DFT code", "known_error": "In our tests on over 100 crystals, our DFT code's and VASP's mean charges of an element differed by 0.01 e in the median, and by about 0.3 e at most, in perchlorates, where our DFT code's match a calculation with all the electrons."}, "notes": ["Sites are numbered by element in the order of the structure's list, and are given only where an element's atoms differ by 0.05 e or more.", "A Bader charge is not an oxidation state: in a salt it's usually smaller, and in an alloy it also counts how the atoms share the space.", "Our own script averages the atoms' charges, and gives any maximum of the density on a bond between two like atoms of a non-metal or metalloid to those atoms.", "The remaining notes are on the crystal's structure and ground state.", "The gap in r²SCAN is typically 20 to 30% too narrow, by our tests."], "structure": {"cell": {"a": 11.599, "b": 8.224, "c": 7.445}, "sites": [["La", "8d", 0.1724, 0.0013, 0.0529], ["Zr", "4c", 0.0093, 0.25, 0.5729], ["S", "4c", 0.0046, 0.25, 0.9417], ["S", "4c", 0.19, 0.25, 0.3576], ["S", "4c", 0.2932, 0.25, 0.8368], ["S", "8d", 0.0762, 0.5339, 0.6739]], "relaxed_in": "r²SCAN", "starting_structure": "a measured one from the Crystallography Open Database"}, "values": {"mean_charges_e": {"La": 1.92, "Zr": 2.19, "S": -1.21}, "charges_of_unlike_sites_e": {"S1": -1.2, "S2": -1.25, "S3": -1.25, "S4": -1.17}, "mean_basin_volumes_Å3": {"La": 20.0, "Zr": 12.6, "S": 25.0}}, "ground_state": {"method": "r²SCAN", "program": "our DFT code", "energy_above_hull_meV_per_atom": 0, "magnetic_order": "none"}, "run_times": {"this_property": ["Our DFT code, r²SCAN single point with Bader charges (32 atoms, 72 k-points): 29 s on 16 vCPUs (AMD EPYC)."]}}